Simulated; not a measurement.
{"formula": "LiInZrS4", "space_group": "Imma", "property": "relaxed structure and formation energy", "method": {"name": "r²SCAN", "program": "dft", "known_error": "On compounds other than oxides and halides in our tests, it missed measured formation enthalpies by 0.06 eV per atom and volumes by 1.6% on average. Its competing phases and elements may have used any of our builds. Put on one zero, their energies agreed within 0.13 meV per atom in nine of ten, but about one magnetic run in fifty ended in another state."}, "notes": ["A learned potential took the relaxation's first steps, and DFT finished it. No distortion of lower symmetry was looked for, except any that an order of spins or orbitals brings, so the crystal may be unstable against one.", "The hull is built from a list of measured and predicted phases of these elements, in the same method. Most of those were relaxed by a learned potential and then loosely by DFT, which in a few left the potential's cell as it was.", "In our tests the cohesive energies of 22 transition metals missed by 0.4 eV per atom on average, and a compound carries its elements' errors in proportion.", "A label such as S1 counts that element's sites, in the structure's order.", "Our list of phases has no other structure of this formula, so none was compared.", "The gap in r²SCAN is typically 20 to 30% too narrow, by our tests."], "structure": {"cell": {"a": 7.483, "b": 7.553, "c": 10.925}, "sites": [["Li", "4e", 0, 0.25, 0.6202], ["In", "4a", 0, 0, 0], ["Zr", "4c", 0.25, 0.25, 0.25], ["S", "8h", 0, 0.0161, 0.2498], ["S", "8i", 0.2371, 0.25, 0.0121]], "relaxed_in": "r²SCAN", "before_relaxation": {"source": "a calculated one from the Alexandria database", "space_group": "Imma", "cell": {"a": 7.475, "b": 7.612, "c": 11.061}, "sites": [["Li", "4e", 0, 0.25, 0.6209], ["In", "4a", 0, 0, 0], ["Zr", "4c", 0.25, 0.25, 0.25], ["S", "8h", 0, 0.0159, 0.2503], ["S", "8i", 0.2382, 0.25, 0.0135]]}}, "values": {"formation_energy_eV_per_atom": -1.391, "energy_above_hull_meV_per_atom": 26, "cohesive_energy_eV_per_atom": 4.46, "band_gap_eV": 1.61, "gap_is_direct": false, "least_direct_gap_eV": 1.63, "density_g_per_cm3": 3.67, "volume_Å3_per_atom": 22.05, "magnetic_order": "none", "dimensions_of_bonding": 3, "is_polar": false, "nearest_neighbours_Å": {"Li–S": 2.44, "Zr–S": 2.57, "In–S": 2.59}, "neighbours": {"Li": "4 S (2 at 2.44 and 2 at 2.46 Å) [LiS₄ tetrahedron]", "In": "6 S (4 at 2.59 and 2 at 2.73 Å) [InS₆ octahedron, angles 85 to 95°]", "Zr": "6 S (4 at 2.57 and 2 at 2.60 Å) [ZrS₆ octahedron, angles 87 to 93°]", "S1": "1 Li at 2.46 Å, 2 Zr at 2.57 Å and 1 In at 2.73 Å", "S2": "1 Li at 2.44 Å, 2 In at 2.59 Å and 1 Zr at 2.60 Å"}, "shortest_distances_of_other_pairs_Å": {"Zr–Zr": 3.74, "In–In": 3.78, "In–Zr": 3.81}, "lowest_mixture_of_other_formulas": [{"formula": "LiInS2", "space_group": "Pna2_1", "share_of_atoms": 0.571, "formation_energy_eV_per_atom": -1.134, "structure_is_from": "the Materials Project"}, {"formula": "ZrS2", "space_group": "P-3m1", "share_of_atoms": 0.429, "formation_energy_eV_per_atom": -1.793, "structure_is_from": "the Materials Project"}], "energy_above_that_mixture_meV_per_atom": 26}, "notes_on_the_results": {"notes": ["Through its 4 S, Li shares corners with 6 In and 6 Zr. Through its 6 S, In shares edges with 2 In and 4 Zr, and corners with 6 Li. Through its 6 S, Zr shares edges with 4 In and 2 Zr, and corners with 6 Li.", "The formation energy is relative to bcc Li, tetragonal In, ω-Zr (lower in r²SCAN than its usual form) and orthorhombic S₈.", "No moments survive from a start with parallel spins.", "The band gap is indirect, from the zone-boundary point k = (0, 0, 1) to Γ. The least direct gap lies at Γ. Here k is in the reciprocal axes of the conventional cell."]}, "run_times": {"relaxation_and_ground_state": ["The learned potential PET-MAD, first guess at the structure, which DFT may not use (14 atoms): 14 s on 4 vCPUs (AMD EPYC).", "r²SCAN single point, 2 runs (14 atoms): 15 s (3×3×3 k-mesh, spin-polarised) and 18 s (5×5×5 k-mesh) on 4 vCPUs (Intel Xeon).", "r²SCAN relaxation (14 atoms, 3×3×3 k-mesh, 6 steps): 16 s on 4 vCPUs (Intel Xeon).", "r²SCAN single point with band energies (14 atoms, 3×3×3 k-mesh, bands at 64 k-points): 21 s on 16 vCPUs (Intel Xeon).", "r²SCAN single point with band energies (14 atoms, 3×3×3 k-mesh, bands at 36 k-points): 20 s on 4 vCPUs (Intel Xeon).", "Together these used 11 vCPU-minutes."]}}